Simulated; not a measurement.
{"formula": "KLiCeSe3", "space_group": "P2_1/m", "property": "refractive index and optical absorption", "method": {"name": "r²SCAN+rVV10 by independent particles, moved to HSE06's gap, without excitons, local fields, phonons or spin–orbit coupling", "program": "dft", "known_error": "In our tests on 54 crystals with direct gaps over 1.2 eV, it missed the refractive index measured below the gap by 3% on average, while Abbe numbers were about a quarter too high, and absorption near the edge was often only half the measured."}, "notes": ["r²SCAN+rVV10 misplaces the f levels of Ce, so the transitions from or to them are unreliable.", "The onsets share the error of HSE06's gap. In our three tests on gaps that end in an empty f level, HSE06 without spin–orbit coupling lay 0 to 1.1 eV above the measured optical gap.", "Coordinates of k are in the reciprocal axes of the conventional cell.", "The remaining notes are on the crystal's structure and ground state.", "r²SCAN leaves the 4f electron of trivalent Ce at the Fermi level, which can make an insulator a metal. A partly filled 4f shell has several states in r²SCAN, and a calculation can end in one that is up to 0.1 eV per atom above the lowest."], "caution": "Some of these results are doubtful; see the notes after them.", "structure": {"cell": {"a": 8.87, "b": 4.274, "c": 9.301, "beta": 104.44}, "sites": [["K", "2e", 0.2014, 0.25, 0.2497], ["Li", "2e", 0.0807, 0.25, 0.5913], ["Ce", "2e", 0.68, 0.25, 0.159], ["Se", "2e", 0.1184, 0.25, 0.8707], ["Se", "2e", 0.5412, 0.25, 0.8402], ["Se", "2e", 0.7912, 0.25, 0.4642]], "relaxed_in": "r²SCAN+rVV10", "starting_structure": "a calculated one from the Alexandria database"}, "values": {"refractive_index_at_long_wavelengths": 2.39, "electronic_permittivity": 5.71, "refractive_index_at_589_nm": 2.99, "refractive_index_at_589_nm_by_polarisation": {"at 29° from a": 2.46, "at 44° from c": 3.19, "along b": 3.26}, "birefringence_at_long_wavelengths": 0.287, "birefringence_at_589_nm": 0.798, "abbe_number": null, "onset_of_direct_absorption_at_1_per_μm_eV": 2.11, "onset_above_band_gap_eV": 0.28, "onset_of_direct_absorption_at_10_per_μm_eV": 2.43, "direct_absorption_at_589_nm_per_μm": 0.77, "efficiency_of_an_ideal_solar_cell_0.5_μm_thick_by_direct_absorption_percent": 17.8}, "ground_state": {"method": "r²SCAN+rVV10", "program": "dft", "energy_above_hull_meV_per_atom": 47, "magnetic_order": "none"}, "notes_on_the_results": {"notes": ["Every transition is moved up by 0.95 eV, which makes the least direct gap 1.99 eV, as in HSE06. The band gap in HSE06 is 1.83 eV, and without phonons nothing is absorbed between the two.", "The transition across r²SCAN+rVV10's least direct gap, at a point near k = (0.41, 0.06, 0.23), is forbidden or nearly so: its Kane energy 2|p|²/m is under 0.01 eV. The first transition at that point whose mean Kane energy is 1 eV or more lies 2.97 eV higher.", "Some polarisation reaches 1 per μm at 2.10 eV, and at 2.24 eV all of them do, a spread of 0.14 eV. The first polarisation lies along b and the last at 25° from a, 90° apart.", "Up to 9 eV, the mean ε₂, smoothed by 0.1 eV, has peaks of 5.2 at 2.9 eV, 4.9 at 4.9 eV and 6.6 at 8.0 eV.", "Light of 589 nm lies above the direct gap, so the index there is the real part of a complex one, which we haven't tested and which can change fast with the wavelength. The mean index rises by 0.2847 from 656 to 486 nm, for an Abbe number of 7.1, which doesn't count, since the crystal absorbs at or near those wavelengths.", "Sunlight (AM1.5G) offers 18.8 mA/cm² above the band gap of 1.83 eV, of which a film 500 nm thick on a mirror, with no reflection at its front, absorbs 12.7 by direct transitions. With only the radiative loss of a perfect absorber with that gap, a film's efficiency would be 17.8%.", "Spin–orbit coupling, which is left out, narrows the band gap by 0.10 eV, and may move the onsets by as much.", "The remaining notes are on the crystal's structure and ground state.", "At its size, the gap in r²SCAN+rVV10 is typically 20 to 40% too narrow, by our tests, and can be under half the real one.", "Its Ce comes out tetravalent, with no moment, which is doubtful in a compound without N, O, F or Cl: in our tests Ce was trivalent in all 30 such compounds that had a gap and a measured structure, though most of their formulas ask for that. So the real crystal, if it exists, may have moments on Ce, and then a narrower gap or none, whatever the method's usual error."]}, "run_times": {"this_property": ["HSE06 single point with band energies (12 atoms, 48 k-points, bands at 6 k-points): 5.8 min on 16 vCPUs (Intel Xeon).", "r²SCAN+rVV10 single point with independent-particle optics (12 atoms, 48 k-points, 157 bands, k·p interpolation between the k-points): 3.0 min on 4 vCPUs (Intel Xeon).", "r²SCAN+rVV10 single point with independent-particle optics (12 atoms, 48 k-points, 1 k-point for the optics, 44 empty bands): 73 s on 4 vCPUs (Intel Xeon).", "Together these used 1.8 vCPU-hours."]}}